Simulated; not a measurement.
{"series": "CH3* → CH2* + H* on Ru(0001)", "what_changes": "the layer that covers the face", "about": "These values are gathered from the members' own records, and the series may have further members that aren't given here. A pair of members is compared in the methods that have both. The methods disagree on it if two put it in opposite orders, each by more than any stated margin, and it's otherwise too close to tell if one is within that margin. Signs are counted likewise. A percentage is null where the mean size is within the margin. Agreement between methods doesn't show that they're right.", "quantities": [{"quantity": "the top above the reactants, in eV", "methods_and_checks": ["Plane-wave PAW DFT. rev-vdW-DF2 made the structures and vibrations, from starts that learned potentials proposed, and r²SCAN+rVV10, optB88-vdW and RPBE are single points on those structures. optB88-vdW is close kin to rev-vdW-DF2, so their agreement shows little. RPBE has no dispersion, so it binds large fragments too weakly, to the slab and to each other. A star marks what is adsorbed. Energies are electronic, with no zero-point energy unless they say so. PET-MAD ran with D3 dispersion. A covered cell keeps its whole layer, and no barrier to getting through that is counted. Against 15 barriers of small molecules on Ru, Rh, Ir and NiAl, derived from measurements (three are those of functionals that match molecular beams, one of them RPBE), the mean absolute error was 0.41 eV (46% of the mean size) in rev-vdW-DF2, 0.50 (55%) in r²SCAN+rVV10, 0.35 (39%) in optB88-vdW and 0.16 (18%) in RPBE. On average rev-vdW-DF2 put the 7 from the gas 0.56 eV (77%) too low, the 5 splittings on the surface 0.29 eV (31%) too low and the 3 recombinations 0.28 eV (22%) too high. In rev-vdW-DF2, 29 differences between them of over 0.2 eV (0.87 on average) were 58% off, and 86% had the right sign. So rev-vdW-DF2 missed our pass mark (0.2 eV and 25%, with differences under 50% off and 85% right in sign). RPBE met it. Trends between faces are barely tested. No measured case had a halogen, a precursor or a large ligand, or was on Mo or a silicide. That check is of clean faces. Among spectators only two values were checked, water's binding among O on Ru and CO's barrier to burning among O on Rh (with 0.44 of a layer, against the measured 0.5), and the mean absolute error was 0.18 eV (20% of the mean size) in rev-vdW-DF2, 0.33 (37%) in r²SCAN+rVV10, 0.18 (21%) in optB88-vdW and 0.27 (30%) in RPBE. These are too few for a pass."], "members": [{"member": "none", "rev-vdW-DF2": 0.44, "r²SCAN+rVV10": 0.43, "optB88-vdW": 0.49, "RPBE": 0.48}, {"member": "CH3*, 7 in the cell, or 6.9 a nm²", "rev-vdW-DF2": 0.65, "r²SCAN+rVV10": 0.7, "optB88-vdW": 0.7, "RPBE": 0.7}], "agreement": {"margin": 0.05, "all methods but RPBE": {"on_each_member's_sign": {"agree": 2, "disagree": 0}, "on_each_pair's_order": {"agree": 1, "disagree": 0}}, "all methods": {"on_each_member's_sign": {"agree": 2, "disagree": 0}, "on_each_pair's_order": {"agree": 1, "disagree": 0}}, "r²SCAN+rVV10 against rev-vdW-DF2": {"on_each_member's_sign": {"agree": 2, "disagree": 0}, "on_each_pair's_order": {"agree": 1, "disagree": 0}, "mean_difference": 0.02, "mean_absolute_difference_as_percent_of_the_mean_size": 5.5, "mean_absolute_difference_in_changes_between_members_as_percent_of_their_mean_size": 28.6}, "optB88-vdW against rev-vdW-DF2": {"on_each_member's_sign": {"agree": 2, "disagree": 0}, "on_each_pair's_order": {"agree": 1, "disagree": 0}, "mean_difference": 0.05, "mean_absolute_difference_as_percent_of_the_mean_size": 9.2, "mean_absolute_difference_in_changes_between_members_as_percent_of_their_mean_size": 0.0}, "RPBE against rev-vdW-DF2": {"on_each_member's_sign": {"agree": 2, "disagree": 0}, "on_each_pair's_order": {"agree": 1, "disagree": 0}, "mean_difference": 0.045, "mean_absolute_difference_as_percent_of_the_mean_size": 8.3, "mean_absolute_difference_in_changes_between_members_as_percent_of_their_mean_size": 4.8}}}]}